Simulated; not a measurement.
{"step": "CCHCHCHCO* → CHCHCHC* + CO*", "face": "Rh(211)", "about": "Part of a network of reactions for the thermal atomic layer deposition of Rh on itself. The slab was cut from the crystal at rev-vdW-DF2's lattice (a = 3.811 Å), and is 8.4 Å thick, with its lowest 50% of atoms held. It has (111) terraces three atoms wide, between (100) steps. In rev-vdW-DF2's tests of this slab with Cl, CO and an adatom, a finer k-mesh than the energies' moved an energy of adsorption by up to 0.02 eV (1.3%), a wider cell (where the site was the same) by 0.006 eV (0.4%), and more held layers by 0.03 eV (1.7%), where the percentages are of those energies' mean size. The clean slab has no moment in rev-vdW-DF2, but r²SCAN+rVV10 has a magnetic state that is 2 meV an atom lower, which isn't used.", "method": "Plane-wave PAW DFT in our DFT code. rev-vdW-DF2 made the structures and vibrations, from starts that learned potentials proposed, and r²SCAN+rVV10, optB88-vdW and RPBE are single points on those structures. optB88-vdW is close kin to rev-vdW-DF2, so their agreement shows little, and RPBE has no dispersion, so it binds large fragments too weakly. A star marks what is adsorbed. Each fragment is alone in its cell on a clean face, where a film that grows is crowded and rough. Energies are electronic, with no zero-point energy unless they say so. The slab is Rh72, with its lowest 36 atoms held, in a cell of 1.07 nm² by 25 Å, with a dipole correction. Its k-mesh is 2×2 shifted for structures and 3×3 for energies, which are extrapolated from a Gaussian smearing of 0.2 eV. Each energy had a search for lower electronic states. rev-vdW-DF2's also tested for a magnet, and the other methods have spin only where it found one. Wavenumbers are with the slab held still, so by the reduced mass the stretch of a bond to one of its atoms is too low, by up to about half where that atom is much the lighter. Reactants and products are each at their lowest found, and apart, from runs that aren't among those timed here. Atoms count as bonded within 1.22 times the sum of their covalent radii plus 0.1 Å, and hollows of different stacking aren't told apart.", "search": "The learned potential PET-MAD began 18 scans and 40 guesses with the bonds half made, and refined the lowest, which it also tried at 24 other places. Another learned potential climbed from 32 copies of the lowest tops. DFT tried 3 of the lowest paths, and a lower one may exist. Moves between sites and conformers are taken to be faster than the step. One calculator jumped between all these structures, which is the likely cause of any warning on its trajectory's energy.", "known_errors": ["Against 15 barriers of small molecules on Ru, Rh, Ir and NiAl, derived from measurements (three are those of functionals that match molecular beams, one of them RPBE), the mean absolute error was 0.41 eV (46% of the mean size) in rev-vdW-DF2, 0.50 (55%) in r²SCAN+rVV10, 0.35 (39%) in optB88-vdW and 0.16 (18%) in RPBE. On average rev-vdW-DF2 put the 7 from the gas 0.56 eV (77%) too low, the 5 splittings on the surface 0.29 eV (31%) too low and the 3 recombinations 0.28 eV (22%) too high. In rev-vdW-DF2, 29 differences between them of over 0.2 eV (0.87 on average) were 58% off, and 86% had the right sign. So rev-vdW-DF2 missed our pass mark (0.2 eV and 25%, with differences under 50% off and 85% right in sign). RPBE met it. Trends between faces are barely tested. No measured case had a halogen, a precursor or a large ligand, or was on Mo or a silicide.", "A random 162 steps were searched again on PET-MAD alone, about three times as hard and from another seed. In rev-vdW-DF2 its top was over 0.1 eV lower (about 14% of a typical barrier) in 24, and that much higher in 11. Only 10 of the lower ones were converged saddles that lead to the products, and those were at most 0.5 eV lower.", "As a test of the program alone, VASP made r²SCAN+rVV10 single points on the same structures for 1099 steps of smaller fragments without spin. Its barriers differed from our DFT code's by a mean 0.004 eV (0.6% of their mean size), and by at most 0.03."], "outcome": "The top is a saddle that was converged on DFT's forces, with a negative curvature along its mode. DFT relaxations from its two sides gave the structures before and after it. Those could stop at 0.05 eV/Å, so either may be a shelf and no true minimum.", "top_above_the_reactants_eV": {"rev-vdW-DF2": 0.73, "r²SCAN+rVV10": 0.73, "optB88-vdW": 0.74, "RPBE": 0.36, "range": "0.38 eV, 59% of their mean size (0.01 eV without RPBE)"}, "reaction_energy_eV": {"rev-vdW-DF2": -0.56, "r²SCAN+rVV10": -0.61, "optB88-vdW": -0.58, "RPBE": -0.84, "range": "0.28 eV, 43% of their mean size (0.05 eV without RPBE)", "signs": "agree"}, "rates": {"about": "By transition-state theory, at kT/h over the highest in free energy of the top and the two sides, with no tunnelling, diffusion or count of equivalent paths. Where two fragments meet, a constant is per site, and is to be multiplied by both coverages. The adsorbate's atoms vibrate harmonically on a rigid slab, with imaginary modes and those under 50 cm⁻¹ raised to that, which understates the entropy of what is loosely bound.", "°C": [200, 300, 400], "forward": {"rev-vdW-DF2_zero_point_change_to_the_top_eV": -0.04, "rev-vdW-DF2_prefactor_over_the_top_at_300_°C_per_s": "6.1e+13", "log10_rate_constant_per_s": {"rev-vdW-DF2": [6.3, 7.6, 8.6], "r²SCAN+rVV10": [6.3, 7.6, 8.6], "optB88-vdW": [6.2, 7.6, 8.5], "RPBE": [10.2, 10.9, 11.4], "range": [4.0, 3.3, 2.9], "range_without_RPBE": [0.1, 0.0, 0.1]}}, "backward": {"rev-vdW-DF2_zero_point_change_to_the_top_eV": 0.03, "rev-vdW-DF2_prefactor_over_the_top_at_300_°C_per_s": "5.4e+12", "log10_rate_constant_per_s": {"rev-vdW-DF2": [-1.4, 1.0, 2.8], "r²SCAN+rVV10": [-1.9, 0.6, 2.4], "optB88-vdW": [-1.7, 0.9, 2.6], "RPBE": [-0.4, 1.9, 3.5], "range": [1.5, 1.3, 1.1], "range_without_RPBE": [0.5, 0.4, 0.4]}}}, "in_rev-vdW-DF2": {"apart": {"CCHCHCHCO*": "C to 3 Rh; C to 1 Rh (×3); C to 2 Rh; O to 1 Rh", "CHCHCHC*": "C to 3 Rh; C to 1 Rh (×2); C to 2 Rh", "CO*": "C to 2 Rh"}, "along_the_path": {"before": {"eV_against_the_top_on_the_structures_mesh": -0.11, "parting_C6–C8_Å": 1.49, "bonded": "C to 3 Rh; C to 1 Rh (×2); C to 2 Rh"}, "top": {"eV_against_the_top_on_the_structures_mesh": 0.0, "parting_C6–C8_Å": 1.75, "bonded": "C to 3 Rh; C to 1 Rh (×2); C to 2 Rh"}, "after": {"eV_against_the_top_on_the_structures_mesh": -1.11, "parting_C6–C8_Å": 2.81, "bonded": "C to 3 Rh; C to 1 Rh (×2); C to 2 Rh (×2)"}}, "at_the_top": {"bonds_to_the_slab_Å": {"C1–Rh(s)": [1.97, 2.0, 2.05], "C4–Rh(s)": [2.17], "C6–Rh(s)": [2.15, 2.19], "C8–Rh(s)": [1.86]}, "own_bonds_Å": {"C1–C2": 1.43, "C2–H3": 1.1, "C2–C4": 1.43, "C4–H5": 1.09, "C4–C6": 1.43, "C6–H7": 1.09, "C6–C8": 1.75, "C8–O9": 1.18}, "bader_charge_e": -0.56, "bader_charges_e": {"C1": -0.33, "C2": -0.05, "H3": 0.07, "C4": -0.06, "H5": 0.06, "C6": -0.2, "H7": 0.08, "C8": 0.94, "O9": -1.08}, "work_function_eV": {"clean": 5.15, "with_it": 4.92}, "d_band_centre_of_the_bonded_atoms_when_clean_eV": -1.76, "largest_move_of_a_slab_atom_Å": 0.17, "wavenumbers_cm-1": "382i 48 130 199 219 319 334 396 418 427 472 542 555 738 777 857 904 961 1104 1183 1232 1367 1381 1847 2999 3039 3055", "structure_Å": "C1 0.00 0.00 0.14; C2 0.33 -0.88 1.21; H3 1.38 -0.79 1.55; C4 -0.44 -1.83 1.95; H5 0.09 -2.35 2.76; C6 -1.83 -2.10 1.76; H7 -2.29 -2.86 2.39; C8 -2.86 -0.70 1.92; O9 -3.07 -0.11 2.92; Rh(s) -1.35 0.54 -1.22; Rh(s) 0.77 -1.18 -1.35; Rh(s) 1.10 1.44 -0.63; Rh(s) -0.67 -2.97 0.12; Rh(s) -2.88 -1.17 0.12"}}, "run_times": ["a search for a fragment's poses with the learned potential PET-MAD (81 atoms): 926 s on 16 vCPUs (Intel Xeon).", "a search for a step's saddles with the learned potential PET-MAD (81 atoms): 1,306 s on 16 vCPUs (Intel Xeon).", "rev-vdW-DF2 search for a saddle and its ends in our DFT code, with the learned potential PET-MAD choosing the steps (81 atoms): 2,376 s on 16 vCPUs (Intel Xeon).", "rev-vdW-DF2 relaxation of a slab in our DFT code (72 atoms): 34 s on 16 vCPUs (AMD EPYC).", "rev-vdW-DF2 single point on a slab in our DFT code, with a search for lower electronic states, 3 runs (72 to 81 atoms): 25 to 363 s each on 16 vCPUs (AMD EPYC).", "r²SCAN+rVV10 single point on a slab in our DFT code, with a search for lower electronic states, 2 runs (72 to 81 atoms): 122 to 436 s each on 16 vCPUs (AMD EPYC, Intel Xeon).", "optB88-vdW single point on a slab in our DFT code, with a search for lower electronic states, 2 runs (72 to 81 atoms): 38 to 100 s each on 16 vCPUs (AMD EPYC).", "RPBE single point on a slab in our DFT code, with a search for lower electronic states, 2 runs (72 to 81 atoms): 29 to 46 s each on 16 vCPUs (AMD EPYC).", "searches for saddles and their ends with a learned potential, and not DFT (81 atoms): 25 s on one shared H100.", "rev-vdW-DF2 force constants of an adsorbate by finite differences in our DFT code, 2 runs (81 atoms): 430 to 569 s each on 16 vCPUs (AMD EPYC)."]}